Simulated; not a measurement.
{"formula": "MgMnAu4", "space_group": "P4/mmm", "property": "orbital make-up of the electronic states", "method": {"name": "r²SCAN, with Löwdin's projections of the states", "program": "our DFT code", "known_error": "In our tests on 61 crystals, our DFT code and VASP agreed within 0.05 eV on a centre and 1 point on a share nine times in ten, but another choice of orbitals often changes a share by 10 to 60% of itself, and typically moves a centre by 0.1 eV, or by 0.3 for an early metal's d and 0.7 for a metal's p."}, "notes": ["Our DFT code projects the states on free atoms' orbitals, made orthogonal by Löwdin's method, and our own script averages over energy, so counts and shares are approximate.", "A shell's centre is the mean energy of the middle 80% of its filled states, over all its element's atoms, and its marks are the means around their 10% and 90% points. Its count includes its share of the bonds, so a formally empty shell has one too.", "Energies are from the Fermi level, and states are counted down to −12 eV. A shell may have gaps between its marks, so its centre is a mean and needn't be a level. Weight in a distant band can pull a mark far out, and the centre too.", "Densities of states are of both spins, and are converged to about 5%, except beside narrow peaks and in dips. Those at the Fermi level are averaged over about 0.1 eV, so beside a steep edge they take in its tail.", "These states are calculated without spin–orbit coupling, which would split Au 5d.", "The remaining notes are on the crystal's structure and ground state.", "r²SCAN can give a metal moments that are too large, or that the real one lacks, and can choose the wrong order."], "caution": "Some of these results are doubtful; see the notes after them.", "values": {"filled_shells": {"Mn 3d": {"electrons_per_atom": 5.5, "centre_eV": -3.32, "lower_mark_eV": -5.5, "upper_mark_eV": -1.8}, "Au 5d": {"electrons_per_atom": 9.8, "centre_eV": -4.65, "lower_mark_eV": -6.2, "upper_mark_eV": -2.9}}, "states_at_the_fermi_level_per_eV_per_atom": 0.31, "mean_states_per_eV_per_atom_in_ranges_from_the_fermi_level": {"−1.5 to 0 eV": 0.3, "−0.3 to 0 eV": 0.33, "0 to 0.3 eV": 0.28, "0 to 1.5 eV": 0.28}, "shares_at_the_fermi_level_percent": {"Mn 3d": 16, "Au 5d": 10, "the rest": 74}, "states_at_the_fermi_level_per_eV_per_atom_of_its_element": {"Mn 3d": 0.29, "Au 5d": 0.047}}, "structure": {"cell": {"a": 3.43, "c": 8.759}, "sites": [["Mg", "1a", 0, 0, 0], ["Mn", "1d", 0.5, 0.5, 0.5], ["Au", "2g", 0, 0, 0.3413], ["Au", "2h", 0.5, 0.5, 0.1633]], "relaxed_in": "r²SCAN", "starting_structure": "a calculated one from the Alexandria database"}, "ground_state": {"method": "r²SCAN", "program": "our DFT code", "energy_above_hull_meV_per_atom": 9, "magnetic_order": "antiferromagnetic"}, "notes_on_the_results": {"notes": ["Within 1.5 eV of the Fermi level the density of states, per eV and atom and averaged over about 0.1 eV, is highest (0.42) at the upper end of that range. Within 1.5 eV of the Fermi level it is lowest (0.25) at +1.15 eV.", "The rest of the states lies in shells that aren't named, such as most elements' outer s, or in no orbital, as between the atoms. At the Fermi level it is so large that the named shells are a poor description. Most metals' empty p shells aren't projected on, so their neighbours' counts and shares take in part of that weight."]}, "run_times": {"this_property": ["Our DFT code, r²SCAN single point with density of states (12 atoms, 300 k-points, 1,444-point k-mesh for the density of states, spin-polarised): 28 s on 16 vCPUs (AMD EPYC)."]}}